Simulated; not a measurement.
{"formula": "EuPdSi3", "space_group": "I4mm", "property": "Bader charges", "method": {"name": "r²SCAN, with Bader's analysis of the density", "program": "our DFT code", "known_error": "In our tests on over 100 crystals, our DFT code's and VASP's mean charges of an element differed by 0.01 e in the median, and by about 0.3 e at most, in perchlorates, where our DFT code's match a calculation with all the electrons."}, "notes": ["Sites are numbered by element in the order of the structure's list, and are given only where an element's atoms differ by 0.05 e or more.", "A Bader charge is not an oxidation state: in a salt it's usually smaller, and in an alloy it also counts how the atoms share the space.", "Our own script averages the atoms' charges, and gives any maximum of the density on a bond between two like atoms of a non-metal or metalloid to those atoms.", "Electrons between the atoms, as in an electride, count as an atom's unless the density has a maximum there.", "The remaining notes are on the crystal's structure and ground state.", "r²SCAN puts Eu's filled 4f levels too high, which narrows the gap of a compound of divalent Eu or closes it, and its volume can be 5% too small. It also binds trivalent Eu too weakly, by about 0.6 eV for each Eu atom beyond its usual error, in our test against measurement.", "r²SCAN can choose the wrong magnetic order in a metal."], "caution": "The crystal's structure or ground state is in some doubt; see the notes after the results.", "values": {"mean_charges_e": {"Eu": 1.37, "Pd": -1.2, "Si": -0.06}, "charges_of_unlike_sites_e": {"Si1": -0.32, "Si2": 0.08}, "mean_basin_volumes_Å3": {"Eu": 18.4, "Pd": 20.9, "Si": 16.8}}, "structure": {"cell": {"a": 4.273, "c": 9.82}, "sites": [["Eu", "2a", 0, 0, 0], ["Pd", "2a", 0, 0, 0.3541], ["Si", "2a", 0, 0, 0.6007], ["Si", "4b", 0, 0.5, 0.2392]], "relaxed_in": "r²SCAN", "starting_structure": "a calculated one from the Alexandria database"}, "ground_state": {"method": "r²SCAN", "program": "our DFT code", "energy_above_hull_meV_per_atom": 7, "magnetic_order": "antiferromagnetic", "kind_of_order_is_decided_in_this_method": false}, "notes_on_the_results": {"notes": ["The remaining notes are on the crystal's structure and ground state.", "The magnetic order is undecided, since the lowest states are too close to rank with confidence."]}, "run_times": {"this_property": ["Our DFT code, r²SCAN single point with Bader charges (10 atoms, 512 k-points, spin-polarised): 52 s on 16 vCPUs (Intel Xeon)."]}}